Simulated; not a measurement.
{"formula": "Sc6RhAl3", "space_group": "P2_1/m", "property": "electric field gradients and quadrupole couplings", "method": {"name": "r²SCAN", "program": "dft", "known_error": "In our tests on 74 crystals, none a known magnet or with a U, 83 quadrupole couplings lay typically 10% from the measured ones, but small ones can be far off, and in four salts with nearly degenerate d orbitals Fe's Mössbauer splittings were mostly 1.6 to 3 times too large."}, "notes": ["The gradients are for atoms at rest. Vzz is the tensor's principal value of largest size. A coupling is the size of eQVzz/h, for the isotope's tabulated quadrupole moment Q (Stone, IAEA, INDC(NDS)-0833, 2021). A site's number counts its element's sites in the structure's order.", "The gradients are those of the magnetic state, whose order, uneven filling of the orbitals or slight distortion can give a site a gradient or an asymmetry that the structure's symmetry forbids. Where it makes a site's atoms differ, the largest is given. An NQR line leaves out the hyperfine field of that order, which would split it."], "caution": "Some of these results are doubtful; see the notes after them.", "values": {"sites": {"Sc1": {"Vzz_1e21_V_per_m2": -0.74, "asymmetry": 0.99, "isotope": "45Sc", "quadrupole_coupling_size_MHz": 3.92, "highest_NQR_line_MHz": 0.752}, "Sc2": {"Vzz_1e21_V_per_m2": 1.35, "asymmetry": 0.27, "isotope": "45Sc", "quadrupole_coupling_size_MHz": 7.16, "highest_NQR_line_MHz": 1.52}, "Sc3": {"Vzz_1e21_V_per_m2": 1.42, "asymmetry": 0.81, "isotope": "45Sc", "quadrupole_coupling_size_MHz": 7.54, "highest_NQR_line_MHz": 1.5}, "Sc4": {"Vzz_1e21_V_per_m2": -3.18, "asymmetry": 0.12, "isotope": "45Sc", "quadrupole_coupling_size_MHz": 16.9, "highest_NQR_line_MHz": 3.61}, "Sc5": {"Vzz_1e21_V_per_m2": 0.87, "asymmetry": 0.1, "isotope": "45Sc", "quadrupole_coupling_size_MHz": 4.61, "highest_NQR_line_MHz": 0.987}, "Sc6": {"Vzz_1e21_V_per_m2": -2.32, "asymmetry": 0.71, "isotope": "45Sc", "quadrupole_coupling_size_MHz": 12.4, "highest_NQR_line_MHz": 2.51}, "Rh": {"Vzz_1e21_V_per_m2": -4.88, "asymmetry": 0.06}, "Al1": {"Vzz_1e21_V_per_m2": -1.39, "asymmetry": 1.0, "isotope": "27Al", "quadrupole_coupling_size_MHz": 4.92, "highest_NQR_line_MHz": 1.3}, "Al2": {"Vzz_1e21_V_per_m2": -1.79, "asymmetry": 0.31, "Vzz_axis": "along b", "isotope": "27Al", "quadrupole_coupling_size_MHz": 6.33, "highest_NQR_line_MHz": 1.86}, "Al3": {"Vzz_1e21_V_per_m2": -0.98, "asymmetry": 0.63, "Vzz_axis": "at 57° to its shortest bond (to Sc)", "isotope": "27Al", "quadrupole_coupling_size_MHz": 3.49, "highest_NQR_line_MHz": 0.98}}}, "structure": {"cell": {"a": 8.308, "b": 4.814, "c": 10.478, "beta": 109.01}, "sites": [["Sc", "2e", 0.0408, 0.25, 0.4183], ["Sc", "2e", 0.2662, 0.25, 0.0033], ["Sc", "2e", 0.3646, 0.25, 0.3373], ["Sc", "2e", 0.4002, 0.25, 0.638], ["Sc", "2e", 0.6544, 0.25, 0.1887], ["Sc", "2e", 0.8245, 0.25, 0.8342], ["Rh", "2e", 0.5434, 0.25, 0.9088], ["Al", "2e", 0.0982, 0.25, 0.7163], ["Al", "2e", 0.7295, 0.25, 0.5265], ["Al", "2e", 0.9767, 0.25, 0.1246]], "relaxed_in": "r²SCAN", "starting_structure": "a calculated one from the Alexandria database"}, "ground_state": {"method": "r²SCAN", "program": "dft", "energy_above_hull_meV_per_atom": 48, "magnetic_order": "antiferromagnetic", "kind_of_order_is_decided_in_this_method": false}, "notes_on_the_results": {"notes": ["By Löwdin's projections, Al1's p orbital along the axis of Vzz holds 0.92 electrons, and the two across it 0.84 each on average; Al2's p orbital along the axis of Vzz holds 1.02 electrons, and the two across it 0.89 each on average; Al3's p orbital along the axis of Vzz holds 0.98 electrons, and the two across it 0.83 each on average. These counts move charge from anions to cations, so they compare only between sites with like neighbours, and to about 0.03 electron. In our tests an imbalance of under 0.2 electron followed the gradient poorly.", "At Sc1, Sc2, Sc3, Sc4, Sc5, Sc6 and Rh, a coarser mesh of k-points may change the gradient by up to a quarter, or by 0.04 × 10²¹ V/m² where it is small.", "Where the asymmetry is near 1, Vzz's sign and axis say little.", "The remaining notes are on the crystal's structure and ground state.", "The magnetic order is undecided, since the lowest states are too close to rank with confidence. DFT often gives a metal weak moments that the real one lacks, so this one's may not be real."]}, "run_times": {"this_property": ["r²SCAN single point with electric field gradients, 2 runs (40 atoms, spin-polarised): 1.7 min (70 k-points) and 2.4 min (140 k-points) on 16 vCPUs (AMD EPYC).", "r²SCAN single point (40 atoms, 120 k-points, spin-polarised): 3.9 min on 16 vCPUs (AMD EPYC).", "Together these used 2.1 vCPU-hours."]}}